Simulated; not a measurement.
{"formula": "MgPd3Al2", "space_group": "P4/mmm", "property": "surface energy and work function", "of": {"face": "(0 0 1)", "termination": "half a plane of Mg, with Pd at 1.82 Å beneath it as cut"}, "method": {"name": "r²SCAN on a slab", "program": "dft", "known_error": "In our r²SCAN tests, work functions were 0.2 eV too low on average and up to 0.7 (37 faces of 16 crystals), and five elements' mean surface energies within 21% of measurement; compounds' are untested."}, "notes": ["The surface stress is rough: in our test on one face of a metal, it went from 0.8 to 1.9 N/m with the mesh and the thickness.", "The cut leaves half of one plane on each side, and a face that ends in a whole plane can have very different values.", "The cut breaks 43.3 Mg–Pd (2.81 Å) and 10.8 Mg–Mg (3.04 Å) bonds per nm², for the two new faces together.", "The slab is bare and stoichiometric. A learned potential (PET-OMat) chose its cut and starting positions, from which r²SCAN relaxed it. A reconstruction may have been missed, and no other thickness was tried."], "structure": {"cell": {"a": 3.039, "c": 9.612}, "sites": [["Mg", "1a", 0, 0, 0], ["Pd", "1d", 0.5, 0.5, 0.5], ["Pd", "2h", 0.5, 0.5, 0.189], ["Al", "2g", 0, 0, 0.3375]], "relaxed_in": "r²SCAN", "starting_structure": "a calculated one from the Alexandria database", "slab": {"atoms": 24, "thickness_A": 19.2, "surface_cell": {"a": 3.04, "b": 6.08, "gamma": 90.0}}}, "values": {"surface_energy_J_per_m2": 1.49, "work_function_eV": 3.19, "tensile_surface_stress_averaged_over_directions_N_per_m": 0.9, "outer_atoms_move_out_from_slab_middle_A": {"Mg": -0.26}}, "ground_state": {"method": "r²SCAN", "program": "dft", "energy_above_hull_meV_per_atom": 3, "magnetic_order": "none"}, "notes_on_the_results": {"notes": ["Another cut of this face gives 1.54 J/m², as the mean of its two sides."]}, "run_times": {"this_property": ["The learned potential PET-OMat, first guess at the structure, which DFT may not use (6 atoms): 8 s on 4 vCPUs (AMD EPYC).", "The learned potential PET-OMat, screening and relaxations of candidate slabs, 4 runs (at most 112 atoms): from 28 s (1 face) to 2.5 min (13 faces) on 16 vCPUs (AMD EPYC), summing to 4.4 min.", "r²SCAN relaxation in a fixed cell, 6 runs (cell with vacuum): from 22 s (12 atoms, 144 k-points, 4 steps) to 85 s (60 atoms, 24 k-points, 5 steps) on 16 vCPUs (Intel Xeon), summing to 5.5 min.", "r²SCAN single point, 8 runs: from 12 s (12 atoms, 1,134 k-points) to 2.4 min (30 atoms, 108 k-points, cell with vacuum) on 16 vCPUs (Intel Xeon), summing to 7.4 min.", "r²SCAN single point, 4 runs: from 19 s (6 atoms, 2,268 k-points) to 37 s (12 atoms, 324 k-points, cell with vacuum) on 4 vCPUs (Intel Xeon), summing to 2.0 min.", "Together these used 4.7 vCPU-hours.", "These runs were for 6 cuts of its faces together."]}}